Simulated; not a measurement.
{"formula": "Ca8N4Se", "space_group": "F-43m", "property": "electric field gradients and quadrupole couplings", "method": {"name": "r²SCAN", "program": "dft", "known_error": "In our tests on 74 crystals, 83 quadrupole couplings of various elements lay typically 10% from the measured ones, and within 25% four times in five, though small ones can be far off."}, "notes": ["The gradients are for atoms at rest. Vzz is the tensor's principal value of largest size. A coupling is the size of eQVzz/h, for the isotope's tabulated quadrupole moment Q (Stone, IAEA, INDC(NDS)-0833, 2021). A site's number counts its element's sites in the structure's order."], "structure": {"cell": {"a": 10.618}, "sites": [["Ca", "16e", 0.1467, 0.1467, 0.1467], ["Ca", "16e", 0.6078, 0.6078, 0.6078], ["N", "16e", 0.3759, 0.3759, 0.3759], ["Se", "4a", 0, 0, 0]], "relaxed_in": "r²SCAN", "starting_structure": "a calculated one from the Alexandria database"}, "values": {"sites": {"Ca1": {"Vzz_1e21_V_per_m2": 0.161, "asymmetry": 0.0, "isotope": "43Ca", "quadrupole_coupling_size_MHz": 0.159, "highest_NQR_line_MHz": 0.034}, "Ca2": {"Vzz_1e21_V_per_m2": 0.46, "asymmetry": 0.0, "isotope": "43Ca", "quadrupole_coupling_size_MHz": 0.457, "highest_NQR_line_MHz": 0.098}, "N": {"Vzz_1e21_V_per_m2": -0.75, "asymmetry": 0.0, "Vzz_axis": "along ⟨111⟩", "isotope": "14N", "quadrupole_coupling_size_MHz": 0.37, "highest_NQR_line_MHz": 0.278}, "Se": {"Vzz_1e21_V_per_m2": 0.0}}}, "ground_state": {"method": "r²SCAN", "program": "dft", "energy_above_hull_meV_per_atom": 82, "magnetic_order": "none"}, "notes_on_the_results": {"notes": ["Among the atoms of N, Vzz lies along 4 different directions.", "By Löwdin's projections, N's p orbital along the axis of Vzz holds 1.46 electrons, and the two across it 1.46 each on average. These counts move charge from anions to cations, so they compare only between sites with like neighbours, and to about 0.03 electron. In our tests an imbalance of under 0.2 electron followed the gradient poorly.", "The remaining notes are on the crystal's structure and ground state.", "At its size, the gap in r²SCAN is typically 20 to 40% too narrow, by our tests, and can be under half the real one."]}, "run_times": {"this_property": ["r²SCAN single point with electric field gradients (13 atoms, 5×5×5 k-mesh): 10 s on 4 vCPUs (AMD EPYC).", "r²SCAN single point (13 atoms, 5×5×5 k-mesh): 12 s on 4 vCPUs (AMD EPYC).", "Together these used 88 vCPU-seconds."]}}